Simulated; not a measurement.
{"material": "amorphous SiO₂/largely crystalline HfO₂ with an oxide layer of 50% Ba and 50% Nb", "family": "dipole layers between amorphous silica and largely crystalline hafnia", "design": {"dopant": "Ba", "codopant": "Nb", "share": 50}, "added_cations_1e14_per_cm2": {"Ba": 3.63, "Nb": 3.63}, "method": "Learned potentials made this structure. NEP89 quenched the two films, and PET-MAD relaxed them, and then, with every mass set to 25 u, melted the middle of the stack at 5000 K, held it at 3200 K for 4.5 ps, cooled it to 1400 K in 9 ps and then to 100 K, and relaxed it. r²SCAN at 500 eV (PAW, Γ point, dipole correction) then relaxed it for up to 12 steps, towards 0.12 eV/Å. Atoms tagged 0 stayed where the potentials put them, and those tagged 2 moved as one body. The undoped stacks' and crystalline oxides' values were calculated beforehand in the DFT code, with the same PAW files. A threshold shift is the vacuum step of a blank, which is the same stack with a layer of HfO₂, less this stack's.", "check_against_measurements": "This method missed its check: for six elements, differences between mean shifts were 0.32 V off, where 0.25 was allowed and predicting no change gives 0.44. That supports a large change's direction, and not its size. The other quantities are unchecked. No measured shift was compared for Ba. No measured shift was compared for Nb.", "limits": "There is no silicon channel, gate metal or fixed charge, and the layer was put at the interface by hand. The potentials have no explicit long-range electrostatics. PET-MAD's energies favour large dipoles more than r²SCAN's do, so it probably exaggerates differences between layers. The slab's free faces can set its gap. The melt's height is fixed by an assumed volume for each oxide, which the added thickness mostly repeats.", "note": "This is one small glass. Its step scatters from glass to glass by 0.6 to 1.2 V, depending on the layer, so only the mean of many is a prediction. A state's shares are as the DFT code divides it among the atoms, and another division would give other shares.", "zero_of_the_shifts": "The blank only adds HfO₂ to HfO₂, which should shift nothing, yet its vacuum step lies 0.26 ± 0.05 V from that of the stack with no layer, for an unknown cause. So the zero of these shifts is unsure by about that much, and those from the blank were mostly more negative than the measured ones.", "threshold_shift_of_all_cells_V": {"mean": -0.804, "standard_error": 0.074, "cells": 128, "mean_from_the_stack_with_no_layer": -0.539}, "r2SCAN": {"vacuum_step_hafnia_less_silica_eV": 0.309, "slab_gap_eV": 2.661, "highest_filled_state_shares": {"O": 0.96, "Si": 0.0, "Hf": 0.04, "Ba": 0.0, "Nb": 0.0}, "lowest_empty_state_shares": {"O": 0.32, "Si": 0.0, "Hf": 0.04, "Ba": 0.01, "Nb": 0.63}, "threshold_shift_V": -1.902, "largest_force_left_eV_per_angstrom": 0.078, "dopants": {"Ba": {"effective_coordination_number": 6.56, "oxygen_bond_angstrom": 2.748, "share_of_its_oxygens_on_Si": 0.32, "share_of_its_oxygens_on_Hf": 0.56}, "Nb": {"effective_coordination_number": 5.08, "oxygen_bond_angstrom": 1.949, "share_of_its_oxygens_on_Si": 0.19, "share_of_its_oxygens_on_Hf": 0.67}}, "Si_O_Si_bridges": 45, "oxygens_on_one_Si": 6, "O_O_bonds": 0}, "structure_from_the_learned_potentials": {"cell_angstrom": [10.5, 10.5, 30.0], "elements": "O O O Si O O Si O O Si Si Si O O Si Si O Si O Si O Si Si Si O O Si O Si O O O Si Si O O Si O O Si O O Si O O O O O O O O O O Si O Si Si O O Si O O O O O O O O Si O O O O O O O Hf Hf Hf Hf Hf Hf O Hf O Hf O O O O Hf O Hf O O O Hf O O Hf O O O O O O Hf Hf O O O O Hf Hf O O O O O O O O O O Hf O O O O O Hf Hf Hf Hf O Hf O Hf O O O O O Hf Ba O O Ba Nb O Nb O O O Nb O O Nb O Ba O O O Ba O O", "tags": "1001000010000011101111011111001000101000010000101111001100011000011101012112222121111112122211222211221111112121212121112122212122112222121212211111111111111111111111", "positions_angstrom": [[1.171, 10.253, 12.923], [1.394, 6.51, 7.593], [8.62, 4.161, 5.336], [0.325, 6.664, 11.492], [8.257, 10.079, 8.875], [5.277, 7.773, 5.807], [3.845, 8.242, 6.375], [9.301, 0.424, 6.774], [4.985, 8.705, 9.935], [4.896, 7.31, 9.086], [1.675, 0.043, 8.961], [8.517, 4.153, 8.464], [9.757, 8.275, 7.507], [2.667, 0.768, 7.924], [8.271, 10.118, 10.501], [7.014, 2.423, 11.193], [2.293, 7.559, 14.309], [6.628, 7.547, 6.661], [4.698, 6.143, 10.179], [1.663, 0.981, 11.931], [5.085, 10.356, 11.96], [8.88, 9.955, 15.48], [4.367, 3.67, 6.378], [5.665, 8.984, 11.346], [7.729, 1.021, 11.072], [9.528, 5.664, 11.864], [8.139, 5.092, 11.31], [0.011, 7.905, 12.492], [2.022, 5.938, 6.21], [6.277, 7.185, 8.228], [9.706, 9.925, 11.188], [3.202, 4.806, 6.244], [3.911, 0.792, 6.914], [8.727, 9.536, 7.425], [6.477, 2.825, 9.715], [3.847, 7.892, 7.979], [10.27, 9.478, 12.659], [3.892, 2.138, 5.956], [4.679, 3.568, 7.968], [0.535, 7.675, 8.313], [0.061, 2.708, 6.504], [8.014, 3.531, 11.813], [7.195, 4.681, 6.006], [7.486, 8.92, 6.593], [1.434, 8.998, 8.557], [0.747, 5.16, 5.494], [10.339, 4.931, 16.214], [3.81, 9.864, 6.133], [0.259, 7.084, 9.887], [7.269, 9.007, 11.149], [1.928, 4.569, 14.82], [0.67, 2.179, 11.953], [7.202, 4.192, 7.544], [10.064, 4.243, 6.155], [9.254, 9.804, 13.882], [5.232, 6.204, 11.746], [5.148, 2.332, 8.896], [7.341, 6.294, 5.945], [0.371, 0.977, 8.76], [4.487, 1.352, 11.675], [2.074, 0.207, 10.522], [2.702, 7.331, 5.621], [9.688, 4.899, 7.607], [8.979, 2.593, 8.58], [5.714, 4.137, 5.528], [1.59, 5.897, 12.148], [4.222, 1.833, 10.155], [8.255, 5.069, 9.729], [9.943, 1.676, 7.629], [4.329, 5.282, 12.674], [5.21, 1.019, 7.909], [5.207, 7.755, 12.318], [9.956, 0.87, 24.664], [0.826, 9.721, 18.694], [8.933, 6.56, 17.71], [1.207, 3.264, 22.648], [2.96, 4.681, 23.13], [1.207, 2.018, 24.236], [8.213, 7.263, 24.239], [8.366, 4.696, 16.693], [6.459, 4.682, 23.129], [8.39, 3.012, 20.586], [8.166, 7.723, 19.809], [9.317, 6.126, 19.688], [2.69, 4.504, 20.951], [4.466, 6.799, 17.104], [6.65, 4.383, 20.957], [8.218, 8.512, 22.657], [4.234, 5.903, 15.27], [1.209, 5.791, 22.849], [9.96, 9.927, 23.142], [1.21, 8.513, 22.656], [1.193, 3.074, 20.483], [2.318, 5.915, 17.422], [9.963, 8.559, 24.619], [2.958, 8.561, 24.612], [8.208, 2.016, 24.234], [2.956, 3.314, 24.605], [4.341, 5.542, 18.877], [6.919, 1.166, 17.574], [9.957, 3.312, 24.61], [4.708, 0.543, 22.846], [9.921, 4.58, 21.005], [9.993, 9.706, 21.019], [6.071, 7.965, 16.27], [3.049, 7.701, 20.023], [6.032, 4.552, 19.097], [3.887, 1.662, 18.025], [4.71, 5.795, 22.841], [10.078, 2.0, 20.53], [6.456, 3.312, 24.6], [4.7, 0.073, 18.926], [2.956, 9.929, 23.139], [8.155, 9.783, 20.227], [2.963, 6.118, 24.658], [5.476, 2.742, 18.674], [8.21, 0.539, 22.85], [10.268, 10.486, 16.234], [2.526, 0.563, 16.738], [6.379, 9.715, 21.035], [2.958, 0.873, 24.661], [8.274, 4.403, 19.025], [1.206, 0.541, 22.851], [4.706, 3.269, 22.646], [6.458, 9.93, 23.138], [7.658, 9.715, 18.222], [6.46, 6.119, 24.657], [5.663, 7.862, 18.776], [8.214, 3.264, 22.648], [8.211, 5.792, 22.846], [1.308, 8.882, 20.486], [4.646, 9.072, 20.177], [4.707, 2.019, 24.23], [4.711, 7.265, 24.236], [9.959, 6.117, 24.662], [9.96, 4.679, 23.134], [0.434, 2.542, 17.087], [1.21, 7.264, 24.241], [1.03, 4.366, 18.888], [6.461, 8.561, 24.61], [2.912, 9.962, 21.009], [4.709, 8.517, 22.654], [6.456, 0.872, 24.658], [2.444, 5.857, 19.532], [10.172, 3.636, 13.678], [8.635, 8.488, 16.116], [6.798, 5.814, 11.783], [4.29, 9.656, 15.051], [0.946, 0.77, 17.565], [2.068, 1.761, 19.126], [1.508, 4.201, 16.88], [3.162, 1.434, 12.571], [5.721, 2.317, 12.218], [7.713, 1.317, 19.631], [7.346, 7.859, 17.613], [5.203, 1.244, 16.502], [6.544, 5.647, 17.393], [2.825, 5.922, 13.876], [7.67, 0.448, 15.764], [0.744, 7.788, 16.525], [7.68, 2.852, 17.018], [0.615, 7.004, 19.768], [3.357, 8.311, 16.856], [5.538, 3.575, 14.887], [7.839, 4.56, 14.863], [3.158, 3.291, 16.906]]}, "structure_after_r2SCAN": {"cell_angstrom": [10.5, 10.5, 30.0], "elements": "O O O Si O O Si O O Si Si Si O O Si Si O Si O Si O Si Si Si O O Si O Si O O O Si Si O O Si O O Si O O Si O O O O O O O O O O Si O Si Si O O Si O O O O O O O O Si O O O O O O O Hf Hf Hf Hf Hf Hf O Hf O Hf O O O O Hf O Hf O O O Hf O O Hf O O O O O O Hf Hf O O O O Hf Hf O O O O O O O O O O Hf O O O O O Hf Hf Hf Hf O Hf O Hf O O O O O Hf Ba O O Ba Nb O Nb O O O Nb O O Nb O Ba O O O Ba O O", "tags": "1001000010000011101111011111001000101000010000101111001100011000011101012112222121111112122211222211221111112121212121112122212122112222121212211111111111111111111111", "positions_angstrom": [[1.162, 10.233, 12.866], [1.394, 6.51, 7.593], [8.62, 4.161, 5.336], [0.334, 6.628, 11.417], [8.257, 10.079, 8.875], [5.277, 7.773, 5.807], [3.845, 8.242, 6.375], [9.301, 0.424, 6.774], [4.992, 8.709, 9.914], [4.896, 7.31, 9.086], [1.675, 0.043, 8.961], [8.517, 4.153, 8.464], [9.757, 8.275, 7.507], [2.667, 0.768, 7.924], [8.283, 10.103, 10.49], [7.022, 2.391, 11.18], [2.218, 7.517, 14.104], [6.628, 7.547, 6.661], [4.733, 6.13, 10.152], [1.664, 0.967, 11.883], [5.047, 10.345, 11.906], [8.756, 9.957, 15.23], [4.367, 3.67, 6.378], [5.662, 8.972, 11.331], [7.784, 1.01, 11.089], [9.596, 5.586, 11.849], [8.172, 5.075, 11.325], [0.007, 7.864, 12.424], [2.022, 5.938, 6.21], [6.277, 7.185, 8.228], [9.763, 9.865, 11.048], [3.202, 4.806, 6.244], [3.911, 0.792, 6.914], [8.727, 9.536, 7.425], [6.496, 2.773, 9.694], [3.847, 7.892, 7.979], [10.278, 9.441, 12.538], [3.892, 2.138, 5.956], [4.679, 3.568, 7.968], [0.535, 7.675, 8.313], [0.061, 2.708, 6.504], [8.004, 3.51, 11.789], [7.195, 4.681, 6.006], [7.486, 8.92, 6.593], [1.434, 8.998, 8.557], [0.747, 5.16, 5.494], [10.232, 4.968, 15.948], [3.81, 9.864, 6.133], [0.19, 7.074, 9.831], [7.265, 9.015, 11.148], [1.8, 4.521, 14.532], [0.658, 2.148, 11.828], [7.202, 4.192, 7.544], [10.064, 4.243, 6.155], [9.164, 9.828, 13.64], [5.273, 6.179, 11.716], [5.148, 2.332, 8.896], [7.341, 6.294, 5.945], [0.371, 0.977, 8.76], [4.469, 1.35, 11.644], [2.117, 0.176, 10.504], [2.702, 7.331, 5.621], [9.688, 4.899, 7.607], [8.979, 2.593, 8.58], [5.714, 4.137, 5.528], [1.696, 5.936, 11.893], [4.195, 1.869, 10.138], [8.252, 5.05, 9.735], [9.943, 1.676, 7.629], [4.359, 5.214, 12.573], [5.21, 1.019, 7.909], [5.199, 7.734, 12.286], [9.815, 0.863, 24.317], [0.716, 9.695, 18.36], [8.803, 6.572, 17.422], [1.066, 3.257, 22.302], [2.818, 4.674, 22.783], [1.065, 2.011, 23.889], [8.071, 7.256, 23.892], [8.255, 4.713, 16.417], [6.317, 4.675, 22.782], [8.253, 2.998, 20.252], [8.011, 7.718, 19.497], [9.155, 6.125, 19.388], [2.548, 4.476, 20.623], [4.325, 6.839, 16.881], [6.533, 4.396, 20.617], [8.077, 8.505, 22.31], [4.125, 5.889, 15.081], [1.067, 5.784, 22.502], [9.818, 9.92, 22.795], [1.069, 8.506, 22.309], [1.043, 3.06, 20.165], [2.2, 5.906, 17.143], [9.821, 8.552, 24.272], [2.817, 8.554, 24.265], [8.067, 2.009, 23.887], [2.815, 3.306, 24.258], [4.212, 5.534, 18.601], [6.768, 1.164, 17.281], [9.816, 3.305, 24.263], [4.566, 0.536, 22.499], [9.793, 4.55, 20.665], [9.861, 9.702, 20.675], [5.908, 7.972, 15.985], [2.916, 7.676, 19.729], [5.902, 4.549, 18.774], [3.764, 1.643, 17.712], [4.568, 5.788, 22.494], [9.938, 1.982, 20.146], [6.314, 3.305, 24.253], [4.609, 0.075, 18.603], [2.815, 9.922, 22.792], [8.014, 9.774, 19.914], [2.822, 6.111, 24.311], [5.333, 2.741, 18.342], [8.069, 0.532, 22.503], [10.142, 10.464, 15.968], [2.399, 0.551, 16.409], [6.234, 9.719, 20.698], [2.816, 0.866, 24.314], [8.156, 4.384, 18.693], [1.064, 0.534, 22.504], [4.564, 3.262, 22.299], [6.316, 9.923, 22.791], [7.537, 9.712, 17.904], [6.318, 6.112, 24.31], [5.531, 7.863, 18.483], [8.072, 3.256, 22.301], [8.069, 5.785, 22.499], [1.169, 8.857, 20.159], [4.502, 9.072, 19.873], [4.565, 2.012, 23.883], [4.57, 7.258, 23.889], [9.817, 6.11, 24.315], [9.818, 4.672, 22.787], [0.328, 2.525, 16.659], [1.068, 7.257, 23.894], [0.898, 4.335, 18.564], [6.319, 8.554, 24.263], [2.761, 9.966, 20.653], [4.568, 8.51, 22.307], [6.314, 0.865, 24.312], [2.302, 5.843, 19.236], [10.013, 3.314, 13.704], [8.472, 8.477, 15.805], [6.852, 5.855, 11.76], [4.068, 9.641, 14.777], [0.844, 0.764, 17.275], [1.924, 1.751, 18.78], [1.401, 4.192, 16.593], [3.147, 1.432, 12.546], [5.72, 2.282, 12.183], [7.56, 1.314, 19.307], [7.21, 7.862, 17.303], [5.06, 1.223, 16.185], [6.428, 5.657, 17.089], [2.768, 5.882, 13.679], [7.566, 0.479, 15.473], [0.594, 7.752, 16.252], [7.497, 2.872, 16.693], [0.463, 6.976, 19.459], [3.19, 8.328, 16.653], [5.416, 3.576, 14.761], [7.76, 4.581, 14.585], [3.059, 3.294, 16.594]]}, "run_times": ["melt and quench of 2 cells with the learned potential PET-MAD, 64 runs (166 atoms): 2,887 to 5,037 s each on 4 vCPUs (AMD EPYC, Intel Xeon).", "r²SCAN relaxation, 128 runs (166 atoms): 111 to 1,310 s each on 16 vCPUs (AMD EPYC, Intel Xeon).", "HSE06 single point, 4 runs (166 atoms): 377 to 458 s each on 16 vCPUs (AMD EPYC)."]}